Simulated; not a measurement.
{"formula": "(NH4)2Ge7O15", "space_group": "C2/c", "property": "band gap", "method": {"name": "HSE06, without phonons or spin–orbit coupling, but for the values that name the coupling", "program": "dft", "known_error": "In our tests on crystals other than halides to which it gave 4 to 6 eV, HSE06 missed 14 measured band gaps by 0.4 eV on average, nearly always too narrow, and 28 edges of absorption by as much, either way."}, "values": {"band_gap_eV": 4.89, "gap_type": "direct", "valence_top_at": "Γ", "conduction_bottom_at": "Γ", "least_direct_gap_eV": 4.89, "band_gap_with_spin_orbit_eV": 4.89}, "structure": {"cell": {"a": 13.073, "b": 7.295, "c": 15.207, "beta": 103.61}, "sites": [["N", "8f", 0.0447, 0.1256, 0.429], ["H", "8f", 0.034, 0.1534, 0.0784], ["H", "8f", 0.061, 0.0122, 0.9197], ["H", "8f", 0.0729, 0.2066, 0.3848], ["H", "8f", 0.0851, 0.1609, 0.4934], ["Ge", "4c", 0.25, 0.25, 0], ["Ge", "8f", 0.0448, 0.3976, 0.8532], ["Ge", "8f", 0.1836, 0.4507, 0.6238], ["Ge", "8f", 0.2403, 0.0254, 0.663], ["O", "4e", 0, 0.7182, 0.25], ["O", "8f", 0.0549, 0.4722, 0.1171], ["O", "8f", 0.1066, 0.2385, 0.9312], ["O", "8f", 0.1273, 0.4209, 0.3336], ["O", "8f", 0.1595, 0.2091, 0.6154], ["O", "8f", 0.1975, 0.1691, 0.0999], ["O", "8f", 0.2252, 0.0085, 0.2735], ["O", "8f", 0.2324, 0.493, 0.0317]], "relaxed_in": "r²SCAN", "starting_structure": "a calculated one from the Materials Project"}, "ground_state": {"method": "r²SCAN", "program": "dft", "energy_above_hull_meV_per_atom": 2, "band_gap_eV": 3.68, "magnetic_order": "none"}, "notes_on_the_results": {"notes": ["Spin–orbit coupling doesn't change the gap in r²SCAN on this structure, and so is taken not to change HSE06's."]}, "run_times": {"this_property": ["HSE06 single point with band energies (64 atoms, 9 k-points, bands at 5 k-points): 48 s on 16 vCPUs (AMD EPYC).", "r²SCAN+SOC single point with band energies (64 atoms, 15 k-points, with a search for the band edges over many further k-points): 49 s on 16 vCPUs (AMD EPYC).", "Together these used 26 vCPU-minutes.", "Of these, the runs added for a study of the band edges with spin–orbit coupling (methods run: r²SCAN+SOC) used 13 vCPU-minutes.", "A calculation may also rest on runs that weren't added for it."]}}